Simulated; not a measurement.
{"formula": "C15H14CuIN6O2", "space_group": "P-1", "property": "Bader charges", "method": {"name": "r²SCAN+rVV10, with Bader's analysis of the density", "program": "our DFT code", "known_error": "In our tests on over 100 crystals, our DFT code's and VASP's mean charges of an element differed by 0.01 e in the median, and by about 0.3 e at most, in perchlorates, where our DFT code's match a calculation with all the electrons."}, "notes": ["Sites are numbered by element in the order of the structure's list, and are given only where an element's atoms differ by 0.05 e or more.", "A Bader charge is not an oxidation state: in a salt it's usually smaller, and in an alloy it also counts how the atoms share the space.", "Our own script averages the atoms' charges, and gives any maximum of the density on a bond between two like atoms of a non-metal or metalloid to those atoms.", "The values leave out spin–orbit coupling.", "The remaining notes are on the crystal's structure and ground state.", "r²SCAN+rVV10 puts Cu's and Ag's filled d levels too high, so such a compound's gap is typically 0.6 to 1.1 eV too narrow, and can close."], "structure": {"cell": {"a": 9.553, "b": 9.859, "c": 10.124, "alpha": 101.79, "beta": 96.07, "gamma": 116}, "sites": [["Cu", "2i", 0.0997, 0.1463, 0.103], ["C", "2i", 0.13, 0.7169, 0.9163], ["C", "2i", 0.1443, 0.5849, 0.8512], ["C", "2i", 0.1623, 0.7676, 0.3492], ["C", "2i", 0.22, 0.8783, 0.4933], ["C", "2i", 0.2526, 0.8388, 0.0226], ["C", "2i", 0.2774, 0.5654, 0.8891], ["C", "2i", 0.2864, 0.8202, 0.5981], ["C", "2i", 0.3104, 0.3285, 0.5847], ["C", "2i", 0.3128, 0.4606, 0.5563], ["C", "2i", 0.387, 0.8228, 0.0577], ["C", "2i", 0.3993, 0.6888, 0.9923], ["C", "2i", 0.4337, 0.338, 0.6825], ["C", "2i", 0.4298, 0.3857, 0.2742], ["C", "2i", 0.4355, 0.5204, 0.2455], ["C", "2i", 0.4452, 0.6029, 0.6303], ["O", "2i", 0.0267, 0.6241, 0.357], ["O", "2i", 0.4234, 0.8124, 0.5523], ["N", "2i", 0.0079, 0.501, 0.7506], ["N", "2i", 0.0121, 0.2979, 0.1487], ["N", "2i", 0.0823, 0.427, 0.251], ["N", "2i", 0.316, 0.2301, 0.2247], ["N", "2i", 0.365, 0.1459, 0.2816], ["N", "2i", 0.4924, 0.7556, 0.6344], ["H", "2i", 0.1209, 0.8141, 0.2737], ["H", "2i", 0.1224, 0.8955, 0.5273], ["H", "2i", 0.2107, 0.214, 0.5305], ["H", "2i", 0.2002, 0.7025, 0.5993], ["H", "2i", 0.22, 0.4539, 0.4799], ["H", "2i", 0.2532, 0.7373, 0.3176], ["H", "2i", 0.2422, 0.941, 0.0723], ["H", "2i", 0.2845, 0.4612, 0.8395], ["H", "2i", 0.3118, 0.9924, 0.4898], ["H", "2i", 0.3262, 0.9006, 0.7022], ["H", "2i", 0.3411, 0.5126, 0.1703], ["H", "2i", 0.4238, 0.2305, 0.7021], ["H", "2i", 0.4876, 0.9165, 0.1367], ["H", "2i", 0.5089, 0.6841, 0.0237], ["I", "2i", 0.1161, 0.1013, 0.8408]], "relaxed_in": "r²SCAN+rVV10", "starting_structure": "a measured one from the Crystallography Open Database"}, "values": {"mean_charges_e": {"Cu": 0.58, "C": 0.16, "O": -0.67, "N": -0.35, "H": 0.07, "I": -0.55}, "charges_of_unlike_sites_e": {"C1": 0.43, "C2": 0.36, "C3": 0.39, "C4": 0.03, "C5": 0.0, "C6": 0.02, "C7": 0.41, "C8": -0.02, "C9": 0.02, "C10": -0.03, "C11": -0.03, "C12": -0.03, "C13": 0.44, "C14": 0.0, "C15": 0.37, "N1": -0.31, "N2": -0.66, "N3": -0.07, "N4": -0.67, "N5": -0.06, "N6": -0.31, "H1": 0.09, "H2": 0.05, "H3": 0.06, "H4": 0.05, "H5": 0.12, "H6": 0.06, "H7": 0.12, "H8": 0.11, "H9": 0.06, "H10": 0.05, "H11": 0.09, "H12": 0.06, "H13": 0.04, "H14": 0.08}, "mean_basin_volumes_Å3": {"Cu": 14.4, "C": 10.0, "O": 13.4, "N": 11.6, "H": 6.6, "I": 49.5}}, "ground_state": {"method": "r²SCAN+rVV10", "program": "our DFT code", "energy_above_hull_meV_per_atom": 370, "magnetic_order": "none"}, "notes_on_the_results": {"notes": ["The remaining notes are on the crystal's structure and ground state.", "Its volume ends 7% smaller than in the measured structure from which it began. The calculation leaves out thermal and zero-point expansion."]}, "run_times": {"this_property": ["Our DFT code, r²SCAN+rVV10 single point with Bader charges (78 atoms, 60 k-points): 71 s on 16 vCPUs (AMD EPYC)."]}}